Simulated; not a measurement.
{"formula": "Co2IrPt", "space_group": "R-3m", "property": "orbital make-up of the electronic states", "method": {"name": "r²SCAN, with Löwdin's projections of the states", "program": "our DFT code", "known_error": "In our tests on 61 crystals, our DFT code and VASP agreed within 0.05 eV on a centre and 1 point on a share nine times in ten, but another choice of orbitals often changes a share by 10 to 60% of itself, and typically moves a centre by 0.1 eV, or by 0.3 for an early metal's d and 0.7 for a metal's p."}, "notes": ["Our DFT code projects the states on free atoms' orbitals, made orthogonal by Löwdin's method, and our own script averages over energy, so counts and shares are approximate.", "A shell's centre is the mean energy of the middle 80% of its filled states, over all its element's atoms, and its marks are the means around their 10% and 90% points. Its count includes its share of the bonds, so a formally empty shell has one too.", "Energies are from the Fermi level, and states are counted down to −12 eV. A shell may have gaps between its marks, so its centre is a mean and needn't be a level. Weight in a distant band can pull a mark far out, and the centre too.", "Densities of states are of both spins, and are converged to about 5%, except beside narrow peaks and in dips. Those at the Fermi level are averaged over about 0.1 eV, so beside a steep edge they take in its tail.", "The rest of the states lies in shells that aren't named, such as most elements' outer s, or in no orbital, as between the atoms. Most metals' empty p shells aren't projected on, so their neighbours' counts and shares take in part of that weight.", "These states are calculated without spin–orbit coupling, which would split Ir 5d and Pt 5d.", "The remaining notes are on the crystal's structure and ground state.", "r²SCAN puts the magnetic metals Cr, Fe and Co too low in energy beside many of their compounds, so one that has been made can seem unstable, most of all where that element is among its competing phases.", "r²SCAN can give a metal moments that are too large, or that the real one lacks, and can choose the wrong order."], "caution": "The crystal's structure or ground state is in some doubt; see the notes after the results.", "values": {"filled_shells": {"Co 3d": {"electrons_per_atom": 7.7, "centre_eV": -2.69, "lower_mark_eV": -5.0, "upper_mark_eV": -0.6}, "Ir 5d": {"electrons_per_atom": 8.0, "centre_eV": -3.58, "lower_mark_eV": -6.3, "upper_mark_eV": -0.8}, "Pt 5d": {"electrons_per_atom": 9.0, "centre_eV": -4.11, "lower_mark_eV": -6.7, "upper_mark_eV": -1.3}}, "states_at_the_fermi_level_per_eV_per_atom": 1.01, "mean_states_per_eV_per_atom_in_ranges_from_the_fermi_level": {"−1.5 to 0 eV": 1.2, "−0.3 to 0 eV": 1.03, "0 to 0.3 eV": 0.95, "0 to 1.5 eV": 0.97}, "shares_at_the_fermi_level_percent": {"Co 3d": 65, "Ir 5d": 16, "Pt 5d": 12, "the rest": 7}, "states_at_the_fermi_level_per_eV_per_atom_of_its_element": {"Co 3d": 1.32, "Ir 5d": 0.63, "Pt 5d": 0.49}}, "structure": {"cell": {"a": 2.669, "c": 25.549}, "sites": [["Co", "6c", 0, 0, 0.2512], ["Ir", "3a", 0, 0, 0], ["Pt", "3b", 0, 0, 0.5]], "relaxed_in": "r²SCAN", "starting_structure": "a calculated one from the Alexandria database"}, "ground_state": {"method": "r²SCAN", "program": "our DFT code", "energy_above_hull_meV_per_atom": 97, "magnetic_order": "ferromagnetic", "kind_of_order_is_decided_in_this_method": false}, "notes_on_the_results": {"notes": ["Within 1.5 eV of the Fermi level the density of states, per eV and atom and averaged over about 0.1 eV, is highest (1.50) at −0.85 eV. Within 1.5 eV of the Fermi level it is lowest (0.80) at +1.20 eV.", "The remaining notes are on the crystal's structure and ground state.", "The magnetic order is undecided, since the lowest states are too close to rank with confidence."]}, "run_times": {"this_property": ["Our DFT code, r²SCAN single point with density of states (4 atoms, 15×15×15 k-mesh, 28×28×28 k-mesh for the density of states, spin-polarised): 90 s on 16 vCPUs (Intel Xeon)."]}}